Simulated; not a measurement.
{"formula": "MgNiAl3", "space_group": "Pnma", "property": "optical response and colour of a metal", "method": {"name": "r²SCAN", "program": "dft", "known_error": "In our tests on 21 metals, its reflectance near 633 nm missed the measured one by 4 percentage points in the median, but by 19 to 28 in copper, TiN and AuAl₂, and in an earlier test by 38 in VN."}, "notes": ["The spectrum is that of independent particles, without local fields or spin–orbit coupling. The free electrons' damping isn't calculated, but taken as 0.1 eV. The transitions between bands are smeared by 0.1 eV, and their lifetimes, which would smooth peaks and dips, are left out.", "A reflectance is a flat surface's at normal incidence, and the colour is that of its mirror reflection in daylight. They and ε are means over polarisations. The film is free-standing and has that mean ε, and the sunlight is AM1.5G. The sphere is far smaller than the wavelength, and a value for a range is a mean over photon energy.", "The lowest plasmon is taken as the first energy at which ε₁ rises through zero with an ε₂ under 2, or under 5 if that zero is sharp. The strongest peak of energy loss can lie far higher. Over 8 eV ε₁ often grazes zero, so the plasmon can be many eV wide, and another zero could have counted. Its energy hasn't been tested against measurement."], "values": {"unscreened_plasma_energy_of_free_electrons_eV": 4.22, "least_unscreened_plasma_energy_over_polarisations_eV": 3.28, "polarisation_of_plasmon_and_onset": "along b", "lowest_plasmon_eV": 15.52, "interband_onset_eV": null, "reflectance_percent": {"450 nm": 65, "550 nm": 67, "633 nm": 68, "650 nm": 69}, "permittivity_at_633_nm": {"ε1": -11, "ε2": 29}, "interband_ε2": {"0.5 eV": 103, "0.75 eV": 88, "1 eV": 62, "1.25 eV": 42, "1.5 eV": 35, "2 eV": 28, "3 eV": 16, "5 eV": 5.3}, "plasmonic_quality_−ε1/ε2_at_633_nm": 0.39, "colour_CIELAB": {"L*": 85, "a*": 1, "b*": 2, "C*": 2}, "sunlight_absorbed_by_an_opaque_piece_percent": 30, "daylight_through_a_10_nm_film_percent": 16, "width_of_hyperbolic_range_eV": 0.0, "absorption_of_a_small_sphere_in_water_um2_per_um3": {"400 to 700 nm": 12, "700 to 1350 nm": 3.1}, "mean_interband_ε2_from_800_to_2500_nm": 64}, "structure": {"cell": {"a": 8.033, "b": 3.829, "c": 10.537}, "sites": [["Mg", "4c", 0.1708, 0.25, 0.0153], ["Ni", "4c", 0.1408, 0.25, 0.6356], ["Al", "4c", 0.0447, 0.25, 0.4169], ["Al", "4c", 0.3314, 0.25, 0.2796], ["Al", "4c", 0.4156, 0.25, 0.719]], "relaxed_in": "r²SCAN", "starting_structure": "a calculated one from the Alexandria database"}, "ground_state": {"method": "r²SCAN", "program": "dft", "energy_above_hull_meV_per_atom": 35, "magnetic_order": "none"}, "notes_on_the_results": {"notes": ["The free electrons' plasma energy is 4.22 eV (3.3 along a, 5.5 along b and 3.6 along c). The plasmon is given for light polarised along b, where the crystal conducts best. With the transitions between bands, the lowest plasmon lies at 15.52 eV, where that polarisation's ε₁ rises through zero and ε₂, with the free electrons' part, is 0.27.", "For light polarised along b, the ε₂ of the transitions between bands is already over 1 at 0.3 eV, the lowest energy that is looked at, so no onset is given. A clear window, in which it stays under 1 just above the plasmon, is looked for only where the plasmon lies under 5 eV.", "At 633 nm, depending on the polarisation, it reflects 67% along a, 68% along b and 71% along c, a contrast of 4 points.", "The absorption of a small sphere of it in water has no strong, clear peak between 0.5 and 5 eV, but rises to 78 μm² per μm³ by 5 eV. The sphere's plasmon needs ε₁ near −3.5 and a small ε₂.", "From 1.33 eV to 1.84 eV, ε₁ is negative for one polarisation and positive for another, and that is the widest of several such stretches. But to count as hyperbolic it has to be larger in size than ε₂ in both, and no such range is 0.05 eV wide. Within that stretch it comes nearest at 1.64 eV, where ε is 9.4 + 37i along a, −19 + 26i along b and −20 + 37i along c."]}, "run_times": {"this_property": ["r²SCAN single point with independent-particle optics (20 atoms, 192 k-points, 96-point k-mesh for the optics, 197 bands, k·p interpolation between the k-points): 54 s on 16 vCPUs (Intel Xeon)."]}}